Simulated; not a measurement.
{"formula": "Sb2Te2Se", "space_group": "Pnma", "property": "Mössbauer parameters", "of": {"nucleus": "121Sb"}, "method": {"name": "r²SCAN+rVV10", "program": "dft", "known_error": "In our tests its isomer shifts missed 16 measured ones by 0.5 mm/s on average, and its quadrupole couplings missed 83 measured ones of various elements, three of them Sb's, by 10% in the median."}, "notes": ["The parameters are for atoms at rest. Velocities are for the γ ray of 37.13 keV. The coupling is eQVzz, for the ground level's tabulated quadrupole moment Q of −543 mb (Stone, IAEA, INDC(NDS)-0833, 2021). A site's number counts its element's sites in the structure's order.", "The isomer shift is against InSb, from the density at the nucleus by a straight line that is fitted to the measured shifts of 16 sites. In our tests that line put InSb itself at +0.47 mm/s, and not at zero. How well it ranks similar crystals hasn't been tested.", "Spin–orbit coupling is left out, which can move the gradients at and beside Sb and Te. In our tests it moved some heavy elements' by next to nothing, and Bi's in Bi₂Se₃ by over half.", "The remaining notes are on the crystal's structure and ground state.", "Without spin–orbit coupling, a narrow gap in r²SCAN+rVV10 of a compound of Sb, Te, Hg or Tl can be too wide as well as too narrow."], "caution": "The crystal's structure or ground state is in some doubt; see the notes after the results.", "structure": {"cell": {"a": 9.836, "b": 6.062, "c": 11.473}, "sites": [["Sb", "4c", 0.087, 0.25, 0.2377], ["Sb", "4c", 0.1648, 0.25, 0.5894], ["Te", "4c", 0.3799, 0.25, 0.0819], ["Te", "4c", 0.4332, 0.25, 0.6841], ["Se", "4c", 0.2833, 0.25, 0.3881]], "relaxed_in": "r²SCAN+rVV10", "starting_structure": "a calculated one from the Alexandria database"}, "values": {"sites": {"Sb1": {"isomer_shift_mm_per_s": -5.0, "quadrupole_coupling_mm_per_s": 4.48, "Vzz_1e21_V_per_m2": -10.2, "asymmetry": 0.62, "Vzz_axis": "at 36° to its shortest bond (to Se)"}, "Sb2": {"isomer_shift_mm_per_s": -4.79, "quadrupole_coupling_mm_per_s": 3.73, "Vzz_1e21_V_per_m2": -8.5, "asymmetry": 0.22, "Vzz_axis": "at 36° to its shortest bond (to Se)"}}, "mean_isomer_shift_mm_per_s": -4.9}, "ground_state": {"method": "r²SCAN+rVV10", "program": "dft", "energy_above_hull_meV_per_atom": 93, "magnetic_order": "none"}, "notes_on_the_results": {"notes": ["By Löwdin's projections, Sb1's valence shell holds 1.87 s and 2.71 p electrons, of which the p orbital along the axis of Vzz holds 0.93 electrons, and the two across it 0.89 each on average; Sb2's valence shell holds 1.86 s and 2.74 p electrons, of which the p orbital along the axis of Vzz holds 0.94 electrons, and the two across it 0.90 each on average. These counts move charge from anions to cations, so they compare only between sites with like neighbours, and to about 0.03 electron. In our tests an imbalance of under 0.2 electron followed the gradient poorly. In a few test crystals an s electron was worth about −19 mm/s of shift, and a p electron +1.", "The remaining notes are on the crystal's structure and ground state.", "The crystal lies 93 meV per atom above another structure of this formula, a measured one (COD 9007591) in space group R-3m, whose strongest bonds, judged by their lengths, form layers.", "The ground state's band edges weren't searched for again with spin–orbit coupling, so its gap with that may be too wide."]}, "run_times": {"this_property": ["r²SCAN+rVV10 single point with electric field gradients (20 atoms, 60 k-points): 24 s on 16 vCPUs (Intel Xeon).", "r²SCAN+rVV10 single point (20 atoms, 60 k-points): 16 s on 16 vCPUs (AMD EPYC).", "Together these used 11 vCPU-minutes."]}}